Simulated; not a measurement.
{"formula": "Ta7S12", "space_group": "C2/m", "property": "one free layer's structure and bands, and the energy to peel it off the crystal", "method": {"name": "r²SCAN+rVV10", "program": "dft", "known_error": "Layers with moments or a Hubbard U are all but untested against measurement, and in our tests of r²SCAN+rVV10 on others its exfoliation energies lay within the wide scatter of measurements for three crystals and 35% under the one measurement for a fourth, and of gapless layers only graphene has been compared, whose work function it put 0.3 eV too low."}, "notes": ["The layer's values leave out spin–orbit coupling.", "The free layer keeps the order of spins that it has within the crystal, though the crystal as a whole is antiferromagnetic, and no other was tried.", "r²SCAN can give a metal moments that the real one lacks, so the layer's may be false, and so may the bands that it has with them.", "The shortest contact between the crystal's layers is S–S.", "The layer was relaxed with about 14 Å of vacuum between its images, keeping its symmetry, and wasn't tested for distortions or unstable vibrations. Its cell is converged to about 0.3% by its stress, with any steps made between relaxations in fixed cells.", "The space group and the ground state are the bulk crystal's, as are the sizes of the errors in the later notes, though their warnings about the method hold for the layer too.", "The remaining notes are on the crystal's structure and ground state.", "The magnetic orders were compared without spin–orbit coupling, which is strong on Ta, and can change which is lowest.", "r²SCAN+rVV10 can give a metal moments that are too large, or that the real one lacks, and can choose the wrong order."], "caution": "Some of these results are doubtful; see the notes after them.", "values": {"exfoliation_energy_meV_per_Å2": 25.8, "exfoliation_energy_meV_per_atom": 39, "exfoliation_energy_from_a_better_stacking_meV_per_Å2": 27.1, "layer_band_gap_eV": 0.0, "layer_states_at_fermi_level_per_eV_per_atom": 0.41, "layer_work_function_eV": 6.04, "layer_magnetic_order": "ferromagnetic", "layer_net_moment_μB_per_formula_unit": 0.52, "layer_thickness_between_outermost_nuclei_Å": 9.35, "layer_strain_when_freed_percent": 0.0, "layer_spacing_in_the_crystal_Å": 12.39, "shortest_contact_between_layers_Å": 3.58}, "structure": {"free_layer": {"layer_group_in_its_standard_setting": "p-31m", "cell": {"a": 5.73, "b": 5.73, "gamma": 120.0}, "columns": ["element", "x", "y", "height_Å", "moment_within_its_sphere_μB"], "atoms": [["Ta", 0.0, 0.0, -3.14, -0.01], ["Ta", 0.3333, 0.6667, -3.118, -0.01], ["Ta", 0.6667, 0.3333, -3.118, -0.01], ["Ta", 0.0, 0.0, 0.0, 0.41], ["Ta", 0.3333, 0.6667, 3.118, -0.01], ["Ta", 0.6667, 0.3333, 3.118, -0.01], ["Ta", 0.0, 0.0, 3.14, -0.01], ["S", 0.0, 0.3347, -4.676, 0.0], ["S", 0.3347, 0.0, -4.676, 0.0], ["S", 0.6653, 0.6653, -4.676, 0.0], ["S", 0.0, 0.3342, -1.525, -0.01], ["S", 0.3342, 0.0, -1.525, -0.01], ["S", 0.6657, 0.6657, -1.525, -0.01], ["S", 0.0, 0.6657, 1.525, -0.01], ["S", 0.3342, 0.3342, 1.525, -0.01], ["S", 0.6657, 0.0, 1.525, -0.01], ["S", 0.0, 0.6653, 4.676, 0.0], ["S", 0.3347, 0.3347, 4.676, 0.0], ["S", 0.6653, 0.0, 4.676, 0.0]], "relaxed_in": "r²SCAN+rVV10"}, "bulk_crystal": {"cell": {"a": 5.731, "b": 9.923, "c": 12.541, "beta": 98.79}, "sites": [["Ta", "2a", 0, 0, 0], ["Ta", "4i", 0.0849, 0, 0.254], ["Ta", "8j", 0.0842, 0.3333, 0.252], ["S", "4i", 0.2085, 0, 0.6225], ["S", "4i", 0.2928, 0, 0.8767], ["S", "8j", 0.2082, 0.167, 0.1233], ["S", "8j", 0.2063, 0.3326, 0.6226]], "relaxed_in": "r²SCAN+rVV10", "starting_structure": "a calculated one from the Materials Project"}}, "ground_state": {"method": "r²SCAN+rVV10", "program": "dft", "energy_above_hull_meV_per_atom": 17, "magnetic_order": "antiferromagnetic", "kind_of_order_is_decided_in_this_method": false}, "notes_on_the_results": {"notes": ["By an estimate from runs of rigid layers, the crystal would gain 1.3 meV/Å² by sliding its layers to another stacking.", "The remaining notes are on the crystal's structure and ground state.", "The magnetic order is undecided, since the lowest states are too close to rank with confidence."]}, "run_times": {"this_property": ["r²SCAN+rVV10 single point, 8 runs (spin-polarised): from 16 s (19 atoms, 100 k-points, cell with vacuum) to 11 min (38 atoms, 300 k-points) on 16 vCPUs (AMD EPYC), summing to 44 min.", "r²SCAN+rVV10 single point, 2 runs (spin-polarised): 4 s (19 atoms, 100 k-points, cell with vacuum) and 24 s (38 atoms, 300 k-points) on one H100 GPU.", "r²SCAN+rVV10 relaxation in a fixed cell, 2 runs (19 atoms, 100 k-points, spin-polarised, cell with vacuum, 4 steps): 20 to 25 s each on 16 vCPUs (AMD EPYC).", "r²SCAN+rVV10 single point with band energies (19 atoms, 100 k-points, bands at 60 k-points, spin-polarised, cell with vacuum): 35 s on 16 vCPUs (AMD EPYC).", "Together these used 12 vCPU-hours and 28 s of an H100."]}}